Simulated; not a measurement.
{"title": "The resistivity that dilute N adds to AuAl2", "method": "Plane-wave PAW DFT in our DFT code, at 570 eV with a Fermi–Dirac smearing of 0.1 eV. In a small cell of 81 sites, r²SCAN relaxed each defect from one or more shaken starts with no symmetry, and the lowest end was searched for lower electronic and magnetic states in each functional but LAK, which is run without spin, and only where r²SCAN finds no moment. A moment that gains under 0.01 eV is dropped. That form, and up to two within 0.2 eV of it, were then relaxed with their symmetry held in a large cell of 192 sites at the crystal's own lattice, which chose between them. The resistivity is that of a lone defect in the infinite metal, to all orders in the large cell's self-consistent potential (on 3×3×3 k-points), and is averaged over its equivalent sites and orientations. One at.% is one defect for each 100 of the crystal's atoms. At the Al site, a separate search in that small cell began with the guest in holes beside the empty site, or in the place of an unlike neighbour that had moved onto it. A few of its lowest new ends were further starts, and were ranked in the large cell too. One is taken if it's lower by about 0.02 eV or more. At the Al site, a lower form of another sort, with the guest well off that site or a host atom off its own, is given separately, as a pair. Its gain is from the final runs, while the energies of the next lowest ends are the relaxations', so the two can differ. PBEsol, RPBE and LAK take the same structure, scaled to their own volume of the crystal. It's the cold, dilute limit, with no phonons, clusters or Kondo effect, and with no spin–orbit coupling unless that is named.", "our tests": "In our r²SCAN tests on about ten symmetric defects in six good metals, a denser mesh or a smearing of 0.04 eV changed the resistivity by at most 2%, and a cell of half the size by at most 4% (or 5% for one very weak scatterer). On 28 impurities' places, about twice as many fresh starts of the same kinds found nothing lower by more than about 0.01 eV, but other kinds of start often did. The functionals' spread is no bound on the error. Every guest between the sites also had a separate search, which began with it in a host atom's place. That found a lower form for about one in twelve, all in compounds, and their records give that form or tell of it. About half of all the guests between the sites also had a wider search in VASP, which led to a form lower than ours for about 4% of them, so some of the rest probably have one too. Where H, B, C, N, O, F, P, S, Cl or Ar stands for a host atom, it was also searched from farther off that site. That found a lower form or pair at about one site in five, as their records say. Other guests had that search only in a few roomy hosts. About 600 of the searched sites also had a wider search in VASP, which led to a still lower form or pair at about 4% of them, so some of the rest probably have one too.", "lab check": "This method passed its lab check on elemental metals. The main method differed from the measured residual resistivities of 67 solutes and vacancies, in 12 elemental metals, by 30% on average, where our limit for passing is 35%. The 6 vacancies were off by a factor of 1.6 on average (5 too high), and the 12 solutes in cobalt by a factor of 1.6 on average (11 too low). The worst was a magnetic solute, too low by a factor of 4.9 in r²SCAN, but within a quarter in three other functionals. The main method differed from 6 less certain values, among them Ru's only two, by a factor of 2.3 on average. We found no measurement for Rh, Ir or a compound.", "host": {"formula": "AuAl2", "structure": "fluorite", "space group": "Fm-3m (225)", "a, b and c in r²SCAN, Å": [6.012, 6.012, 6.012]}, "defects": [{"defect": "N between the sites", "the added resistivity in the dilute limit, in µΩ·cm per at.%, as a mean over directions": {"r²SCAN": 15.6, "PBEsol": 15.3, "RPBE": 15.2, "LAK": 15.6}, "the methods' range, as % of their mean": 3, "that resistivity from the small cell, in r²SCAN": {"relaxed": 15.8, "relaxed, with spin–orbit coupling": 18.8}, "the relaxed defect, in r²SCAN": {"nearest atoms' distances from it, Å (and those of their sites in the perfect crystal)": ["4 Al at 1.99 (2.13)", "1 Au at 2.22 (1.66)"], "largest move of a host atom, Å": 0.56, "swelling of the crystal at a fixed number of sites, Å³, from the stress": 8.6, "Bader charge, e": -2.36, "host atoms' median Bader charges, e": {"Al": 1.91, "Au": -3.82}}, "search": {"starts": 7, "of which ended in this form": 2, "next lowest ends, in r²SCAN": [{"eV higher, in the large cell": 0.04, "nearest atoms": {"Al": 3, "Au": 1}, "shortest distance, Å": 1.83}, {"eV higher, in the small cell": 0.19, "nearest atoms": {"Al": 2}, "shortest distance, Å": 1.77}, {"eV higher, in the small cell": 0.25, "nearest atoms": {"Al": 2}, "shortest distance, Å": 1.77}]}, "doubts": ["Some of these results are doubtful; see the notes after them."], "notes_on_the_results": {"doubts": ["Spin–orbit coupling, which these values lack, raises the small cell's by 19%."]}}, {"defect": "N bound to a vacancy on the Al site", "the added resistivity in the dilute limit, in µΩ·cm per at.%, as a mean over directions": {"r²SCAN": 22.9, "PBEsol": 22.1, "RPBE": 22.0, "LAK": 23.0}, "the methods' range, as % of their mean": 4, "that resistivity from the small cell, in r²SCAN": {"relaxed": 23.4, "with the host's atoms left on their sites": 21.3, "relaxed, with spin–orbit coupling": 28.8}, "the relaxed defect, in r²SCAN": {"nearest atoms' distances from it, Å (and those of their sites in the perfect crystal)": ["1 Al at 1.86 (1.68)", "2 Al at 1.88 (2.17)", "1 Au at 2.15 (1.62)"], "largest move of a host atom, Å": 0.53, "distance from the site's middle, Å": 2.57, "swelling of the crystal at a fixed number of sites, Å³, from the stress": 8.3, "Bader charge, e": -2.17, "host atoms' median Bader charges, e": {"Al": 1.91, "Au": -3.82}}, "search": {"starts": 6, "of which ended in this form": 5, "next lowest ends, in r²SCAN": [{"eV higher, in the small cell": 1.04, "nearest atoms": {"Al": 3, "Au": 1}, "shortest distance, Å": 1.96}]}, "doubts": ["Some of these results are doubtful; see the notes after them."], "notes_on_the_results": {"doubts": ["Spin–orbit coupling, which these values lack, raises the small cell's by 23%.", "In r²SCAN it's only metastable, since the same atoms are 0.71 eV lower as a pair: N at a vacancy of Au, near Au on the Al site."]}}, {"defect": "N bound to a vacancy on the Au site", "the added resistivity in the dilute limit, in µΩ·cm per at.%, as a mean over directions": {"r²SCAN": 16.5, "PBEsol": 16.3, "RPBE": 16.2, "LAK": 16.4}, "the methods' range, as % of their mean": 2, "that resistivity from the small cell, in r²SCAN": {"relaxed": 16.6, "with the host's atoms left on their sites": 16.7, "relaxed, with spin–orbit coupling": 19.8}, "the relaxed defect, in r²SCAN": {"nearest atoms' distances from it, Å (and those of their sites in the perfect crystal)": ["4 Al at 1.95 (2.14)"], "largest move of a host atom, Å": 0.21, "distance from the site's middle, Å": 1.25, "swelling of the crystal at a fixed number of sites, Å³, from the stress": -8.0, "Bader charge, e": -2.55, "host atoms' median Bader charges, e": {"Al": 1.91, "Au": -3.82}}, "search": {"starts": 6, "of which ended in this form": 4, "next lowest ends, in r²SCAN": [{"eV higher, in the large cell": 0.06, "nearest atoms": {"Al": 4}, "shortest distance, Å": 1.87}]}, "doubts": ["Some of these results are doubtful; see the notes after them."], "notes_on_the_results": {"doubts": ["Spin–orbit coupling, which these values lack, raises the small cell's by 19%."]}}], "lower pairs": [{"defect": "N at a vacancy of Au, near Au on the Al site", "the added resistivity in the dilute limit, in µΩ·cm per at.%, as a mean over directions": {"r²SCAN": 21.0, "PBEsol": 20.3, "RPBE": 20.2, "LAK": 21.1}, "the methods' range, as % of their mean": 4, "its energy less that of N bound to a vacancy on the Al site, which has the same atoms, eV": {"r²SCAN": -0.71, "PBEsol": -0.91, "RPBE": -0.64}, "that resistivity from the small cell, in r²SCAN": {"relaxed": 21.1, "relaxed, with spin–orbit coupling": 25.4}, "the relaxed defect, in r²SCAN": {"nearest atoms' distances from it, Å (and those of their sites in the perfect crystal)": ["1 Al at 1.87 (1.46)", "3 Al at 1.98 (2.47)"], "largest move of a host atom, Å": 2.1, "distance from the site's middle, Å": 3.75, "its distance from the nearest site, which is Au's, Å": 1.14, "host atoms that moved over 1 Å": ["Au by 2.10 Å, to 0.50 Å from the nearest site, which is Al's"], "swelling of the crystal at a fixed number of sites, Å³, from the stress": -8.6, "Bader charge, e": -2.48, "host atoms' median Bader charges, e": {"Al": 1.91, "Au": -3.81}}, "search": {"starts": 8, "of which ended in this form": 1, "next lowest ends, in r²SCAN": [{"eV higher, in the large cell": 0.1, "nearest atoms": {"Al": 4}, "shortest distance, Å": 1.92}, {"eV higher, in the large cell": 0.73, "nearest atoms": {"Al": 3, "Au": 1}, "shortest distance, Å": 1.86}]}, "doubts": ["Some of these results are doubtful; see the notes after them."], "notes_on_the_results": {"doubts": ["Spin–orbit coupling, which these values lack, raises the small cell's by 20%."]}}], "where it sits": {"about": "Each place's energy over the lowest one's, in eV, with any host atom that it replaces returned to the crystal. Vibrations are left out, and this doesn't say how much dissolves. Those of the lower pairs that have a displaced host atom are left out of all this, and can be the lowest near a bound. The energies depend on the host's chemical potentials, and are given at the two outer bounds, where one of its own point defects costs nothing. A compound that forms a second phase first can stop an eV or more short of either. A functional is left out if those defects lack it, or if in it they would form by themselves. A place that is lowest at both bounds is lowest at any composition, and otherwise these don't settle it.", "at the bound that is rich in Au": {"between the sites": {"r²SCAN": 0.0, "PBEsol": 0.0, "RPBE": 0.0}, "bound to a vacancy on the Al site": {"r²SCAN": 0.49, "PBEsol": 0.69, "RPBE": 0.29}, "bound to a vacancy on the Au site": {"r²SCAN": 0.73, "PBEsol": 0.66, "RPBE": 0.58}}, "at the bound that is rich in Al": {"between the sites": {"r²SCAN": 1.12, "PBEsol": 1.08, "RPBE": 0.94}, "bound to a vacancy on the Al site": {"r²SCAN": 2.53, "PBEsol": 2.65, "RPBE": 2.0}, "bound to a vacancy on the Au site": {"r²SCAN": 0.0, "PBEsol": 0.0, "RPBE": 0.0}}, "halfway between those": {"between the sites": {"r²SCAN": 0.2, "PBEsol": 0.21, "RPBE": 0.18}, "bound to a vacancy on the Al site": {"r²SCAN": 1.15, "PBEsol": 1.34, "RPBE": 0.85}, "bound to a vacancy on the Au site": {"r²SCAN": 0.0, "PBEsol": 0.0, "RPBE": 0.0}}}, "series": ["The resistivity of N between the sites in conductors for wiring", "The resistivity of foreign atoms between the sites of AuAl2", "The resistivity of N in place of an atom in conductors for wiring", "The resistivity of foreign atoms on the Al site of AuAl2", "The resistivity of foreign atoms on the Au site of AuAl2", "The resistivity of N paired with a vacancy or a displaced atom in conductors for wiring"], "structures, in r²SCAN": {"crystal": {"primitive vectors, Å": [[0.0, 3.0062, 3.0062], [3.0062, 0.0, 3.0062], [3.0062, 3.0062, 0.0]], "atoms, Å": ["Al 1.5031 1.5031 1.5031", "Al 4.5093 4.5093 4.5093", "Au 0 0 0"], "supercell, in primitive vectors": [[4, 0, 0], [0, 4, 0], [0, 0, 4]]}, "N between the sites": {"place in the crystal, Å": [3.006, 4.352, 3.006], "nearest atoms, from there": ["N 0 0 0", "Al 1.405 0.003 1.405", "Al 1.405 0.003 -1.405", "Al -1.405 0.003 -1.405", "Al -1.405 0.003 1.405", "Au 0 2.223 0", "Au 0 -1.404 -3.05", "Au 3.05 -1.404 0", "Au -3.05 -1.404 0", "Au 0 -1.404 3.05", "Al -1.509 -2.903 -1.509", "Al -1.509 -2.903 1.509", "Al 1.509 -2.903 1.509", "Al 1.509 -2.903 -1.509", "Al 1.573 3.347 -1.573", "Al 1.573 3.347 1.573", "Al -1.573 3.347 1.573", "Al -1.573 3.347 -1.573", "Au 0 -4.383 0", "Au 2.927 1.636 -2.927", "Au 2.927 1.636 2.927", "Au -2.927 1.636 -2.927", "Au -2.927 1.636 2.927"]}, "N bound to a vacancy on the Al site": {"place in the crystal, Å": [1.503, 1.503, 1.503], "nearest atoms, from there": ["N -1.819 1.819 -0.056", "Au 1.487 -1.487 1.543", "Au -1.505 -1.532 -1.572", "Au 1.532 1.505 -1.572", "Al -0.198 2.772 -0.182", "Al -2.772 0.198 -0.182", "Au -1.385 1.385 2.01", "Al 2.938 0.004 -0.004", "Al -0.004 -2.938 -0.004", "Al -0.008 0.008 -3.006", "Al 0.11 -0.11 3.241", "Al 2.967 2.966 -0.002", "Al -2.966 -2.967 -0.002", "Al 2.981 -2.981 0.015", "Al 0.028 -3.007 -3.022", "Al 3.007 -0.028 -3.022", "Al 3.015 0.017 3.022", "Al -0.017 -3.015 3.022", "Al -3.009 0.015 -3.05", "Al -0.015 3.009 -3.05", "Al 0.081 3.028 3.186", "Al -3.028 -0.081 3.186", "Al -3.125 3.125 -0.236", "Au 1.402 4.408 1.473", "Au -4.408 -1.402 1.473"]}, "N bound to a vacancy on the Au site": {"place in the crystal, Å": [0.0, 0.0, 0.0], "nearest atoms, from there": ["N 0 1.25 0", "Al 1.363 1.562 1.363", "Al -1.363 1.562 -1.363", "Al -1.363 1.562 1.363", "Al 1.363 1.562 -1.363", "Al -1.448 -1.563 1.448", "Al 1.448 -1.563 -1.448", "Al 1.448 -1.563 1.448", "Al -1.448 -1.563 -1.448", "Au 2.893 0.014 2.893", "Au -2.893 0.014 -2.893", "Au -2.893 0.014 2.893", "Au 2.893 0.014 -2.893", "Au -2.998 -3.036 0", "Au 0 -3.036 2.998", "Au 0 -3.036 -2.998", "Au 2.998 -3.036 0", "Au 3.017 3.029 0", "Au 0 3.029 -3.017", "Au 0 3.029 3.017", "Au -3.017 3.029 0"]}, "N at a vacancy of Au, near Au on the Al site": {"place of the site that lost its atom, Å": [1.503, 1.503, 1.503], "nearest atoms, from there": ["Au -0.288 -0.288 -0.288", "Au 1.591 1.591 -1.473", "Au 1.591 -1.473 1.591", "Au -1.473 1.591 1.591", "Al -2.856 0.077 0.077", "Al 0.077 -2.856 0.077", "Al 0.077 0.077 -2.856", "Al 0.032 0.032 3.007", "Al 0.032 3.007 0.032", "Al 3.007 0.032 0.032", "N -2.163 -2.163 -2.163", "Al -2.814 -2.814 -0.412", "Al -2.814 -0.412 -2.814", "Al -0.412 -2.814 -2.814", "Al -0.001 -2.987 3.01", "Al -0.001 3.01 -2.987", "Al -2.987 -0.001 3.01", "Al -2.987 3.01 -0.001", "Al 3.01 -0.001 -2.987", "Al 3.01 -2.987 -0.001", "Al 3.04 3.04 0.064", "Al 3.04 0.064 3.04", "Al 0.064 3.04 3.04", "Al -3.243 -3.243 -3.243"]}}, "run_times": ["r²SCAN relaxation of the perfect crystal in our DFT code (3 atoms): 7 s on 8 vCPUs (Intel Xeon).", "r²SCAN relaxations from several starts, without symmetry, in our DFT code, 5 runs (81 to 82 atoms): 422 to 2,626 s each on 16 vCPUs (AMD EPYC, Intel Xeon).", "r²SCAN relaxation in our DFT code, 7 runs (192 to 193 atoms): 184 to 961 s each on 16 vCPUs (AMD EPYC, Intel Xeon, Intel Xeon 6975P-C, Intel Xeon Platinum 8488C).", "r²SCAN search for lower electronic states in our DFT code, 4 runs (81 to 82 atoms): 216 to 516 s each on 16 vCPUs (AMD EPYC, AMD EPYC 9R45, Intel Xeon).", "PBEsol stresses of the perfect crystal, for its volume, in our DFT code (3 atoms): 10 s on 8 vCPUs (AMD EPYC).", "PBEsol search for lower electronic states in our DFT code, 4 runs (81 to 82 atoms): 112 to 267 s each on 16 vCPUs (AMD EPYC, Intel Xeon, Intel Xeon 6975P-C).", "RPBE stresses of the perfect crystal, for its volume, in our DFT code (3 atoms): 10 s on 8 vCPUs (AMD EPYC).", "RPBE search for lower electronic states in our DFT code, 4 runs (81 to 82 atoms): 126 to 575 s each on 16 vCPUs (AMD EPYC, Intel Xeon, Intel Xeon 6975P-C, Intel Xeon Platinum 8259CL).", "r²SCAN residual resistivity in our DFT code, 10 runs (81 to 193 atoms): 69 to 693 s each on 16 vCPUs (AMD EPYC, AMD EPYC 9R45, Intel Xeon, Intel Xeon 6975P-C, Intel Xeon Platinum 8375C, Intel Xeon Platinum 8488C).", "PBEsol residual resistivity in our DFT code, 4 runs (192 to 193 atoms): 313 to 890 s each on 16 vCPUs (AMD EPYC, AMD EPYC 9755, Intel Xeon 6975P-C).", "RPBE residual resistivity in our DFT code, 4 runs (192 to 193 atoms): 194 to 604 s each on 16 vCPUs (AMD EPYC, Intel Xeon 6975P-C, Intel Xeon Platinum 8488C).", "LAK stresses of the perfect crystal, for its volume, in our DFT code (3 atoms): 8 s on 8 vCPUs (AMD EPYC).", "LAK residual resistivity in our DFT code, 3 runs (192 to 193 atoms): 233 to 710 s each on 16 vCPUs (AMD EPYC, AMD EPYC 9R45, Intel Xeon Platinum 8375C).", "r²SCAN+SOC residual resistivity in our DFT code, in which at least one calculation stopped for want of memory, 2 runs: 1,277 to 2,261 s each on 16 vCPUs (Intel Xeon, Intel Xeon 6975P-C).", "r²SCAN+SOC residual resistivity in our DFT code, 2 runs (81 to 82 atoms): 40 to 44 s each on one H100.", "r²SCAN single point on the perfect supercell in our DFT code, 2 runs (81 to 192 atoms): 22 to 33 s each on 16 vCPUs (AMD EPYC 9755, Intel Xeon).", "PBEsol single point on the perfect supercell in our DFT code (192 atoms): 74 s on 16 vCPUs (Intel Xeon).", "RPBE single point on the perfect supercell in our DFT code (192 atoms): 66 s on 16 vCPUs (Intel Xeon).", "r²SCAN stresses of the perfect crystal, for its volume, in our DFT code (3 atoms): 8 s on 8 vCPUs (AMD EPYC).", "LAK residual resistivity in our DFT code, in which at least one calculation stopped for want of memory: 765 s on 16 vCPUs (Intel Xeon).", "LAK residual resistivity in our DFT code (192 atoms): 31 s on one H100.", "r²SCAN+SOC residual resistivity in our DFT code, 2 runs (81 atoms): 453 to 939 s each on 16 vCPUs (AMD EPYC, Intel Xeon 6975P-C)."]}